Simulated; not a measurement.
{"formula": "Sr3NiRhO6", "space_group": "R-3c", "property": "magnetic ground state among collinear orders", "method": {"name": "r²SCAN", "program": "dft", "known_error": "On oxides and halides that come out as metals without a U in our tests, it told rightly whether a magnet has a net moment or is an antiferromagnet in 25 of 44, and gave moments to 32 of 38 that have no magnetic order. Its competing phases and elements may have used any of our builds. Put on one zero, their energies agreed within 0.13 meV per atom in nine of ten, but about one magnetic run in fifty ended in another state."}, "notes": ["The moments are spins alone, and a site's is that within a sphere whose radius is about 0.4 of its atom's shortest bond. That holds only a third to three quarters of a 4d or 5d ion's spin.", "The polarisation is averaged over about 0.1 eV.", "Without a U, r²SCAN can turn an insulating oxide or halide with moments into a metal.", "r²SCAN can give a metal moments that are too large, or that the real one lacks, and can choose the wrong order."], "caution": "Some of these results are doubtful; see the notes after them.", "structure": {"cell": {"a": 9.572, "c": 11.031}, "sites": [["Sr", "18e", 0.3664, 0, 0.25], ["Ni", "6a", 0, 0, 0.25], ["Rh", "6b", 0, 0, 0], ["O", "36f", 0.0257, 0.1732, 0.385]], "relaxed_in": "r²SCAN", "starting_structure": "a calculated one from the Materials Project"}, "values": {"magnetic_order": "ferrimagnetic", "kind_of_order_is_decided_in_this_method": false, "net_moment_μB_per_formula_unit": 1.0, "magnetisation_T": 0.08, "site_moments_μB": {"Ni": 1.52, "Rh": -0.42}, "spin_polarisation_at_fermi_level_percent": 100, "whole_band_gap_of_the_insulating_spin_eV": 1.98, "list_of_orders": [{"order": "the ground state's order (spins opposed in all of the Ni–Rh pairs at 2.73 Å, none of the Rh–Rh pairs at 5.46 Å and all of the Ni–Rh pairs at 5.63 Å)", "energy_meV_per_magnetic_atom": -17.5}, {"order": "spins opposed in all of the Ni–Rh pairs at 2.73 Å, none of the Rh–Rh pairs at 5.46 Å and 1/3 of the Ni–Rh pairs at 5.63 Å", "energy_meV_per_magnetic_atom": -16.6}, {"order": "spins opposed in none of the Ni–Rh pairs at 2.73 Å, none of the Rh–Rh pairs at 5.46 Å and 2/3 of the Ni–Rh pairs at 5.63 Å (0.5 μB on Rh)", "energy_meV_per_magnetic_atom": -0.7}, {"order": "parallel spins (0.5 μB on Rh)", "energy_meV_per_magnetic_atom": 0}]}, "ground_state": {"method": "r²SCAN", "program": "dft", "energy_above_hull_meV_per_atom": 0}, "notes_on_the_results": {"notes": ["By their coarse meshes of k-points, the list's energies can be several meV off.", "The magnetic order is undecided, since the lowest states are too close to rank with confidence. One of them has opposed spins and no net moment, and the values are for another. Spins are opposed in all of the Ni–Rh pairs at 2.76 Å.", "This is the lowest state found from 14 collinear starts. The list's distances and energies, per Ni or Rh atom, are from rougher runs with fewer k-points, on the structure to which parallel spins first relaxed. With the two compared states relaxed and with the full k-points, this state lies 11.1 meV per Ni or Rh atom below parallel spins. The list leaves out further states, from +7.2 up.", "Parallel spins gain 18.1 meV per Ni or Rh atom on leaving the crystal's symmetry, under which the electrons share a degenerate level's orbitals equally. That comes from filling some of those orbitals rather than others, together with the distortion, and mostly from the filling if the atoms hardly move. The comparison of the orders allows for it.", "The ground state's Fermi level lies about 0.3 eV below a gap of about 1.5 eV, with 2 holes between them for every 22 atoms. It is a half-metal, with its gap in the minority spin.", "The ground state leaves out spin–orbit coupling, which is strong on Rh, and can change or remove the moments, and with them the order and any gap."]}}